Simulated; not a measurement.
{"formula": "SrPdIO6", "space_group": "C2", "property": "altermagnetism and spin splitting", "method": {"name": "r²SCAN", "program": "dft", "known_error": "Its classing of a given order agreed with a second analysis for all 137 antiferromagnets in our tests, so it is as sure as the calculated order and structure."}, "notes": ["The values leave out spin–orbit coupling.", "The remaining notes are on the crystal's structure and ground state.", "r²SCAN can choose the wrong magnetic order, or give one to a crystal that really has none."], "caution": "The crystal's structure or ground state is in some doubt; see the notes after the results.", "values": {"is_altermagnet": false, "largest_spin_moment_within_a_sphere_μB": 0.55}, "structure": {"cell": {"a": 5.38, "b": 9.026, "c": 5.326, "beta": 91.25}, "sites": [["Sr", "2a", 0, 0, 0], ["Pd", "2b", 0, 0.6708, 0.5], ["I", "2b", 0, 0.3367, 0.5], ["O", "4c", 0.1271, 0.4973, 0.7009], ["O", "4c", 0.1519, 0.2026, 0.7176], ["O", "4c", 0.2026, 0.8296, 0.6898]], "relaxed_in": "r²SCAN", "starting_structure": "a calculated one from the Alexandria database"}, "ground_state": {"method": "r²SCAN", "program": "dft", "energy_above_hull_meV_per_atom": 11, "magnetic_order": "antiferromagnetic"}, "notes_on_the_results": {"notes": ["In the calculated order, spins are opposed in half of the Pd–Pd pairs at 5.25 Å and in none at 5.33 Å. The real crystal's pattern can be another.", "It isn't an altermagnet, since a translation takes one spin's atoms to the other's, which makes the two spins' bands the same at every k-point. None of the orders that were searched is one.", "The remaining notes are on the crystal's structure and ground state.", "Without a U, the gap in r²SCAN of a compound with moments on an open d shell can be several times too narrow."]}}